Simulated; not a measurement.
{"formula": "Ba(BF4)(PF6)", "space_group": "P-62m", "property": "orbital make-up of the electronic states", "method": {"name": "r²SCAN, with Löwdin's projections of the states", "program": "our DFT code", "known_error": "In our tests on 61 crystals, our DFT code and VASP agreed within 0.05 eV on a centre and 1 point on a share nine times in ten, but another choice of orbitals often changes a share by 10 to 60% of itself, and typically moves a centre by 0.1 eV, or by 0.3 for an early metal's d and 0.7 for a metal's p."}, "notes": ["Our DFT code projects the states on free atoms' orbitals, made orthogonal by Löwdin's method, and our own script averages over energy, so counts and shares are approximate.", "A shell's centre is the mean energy of the middle 80% of its filled states, over all its element's atoms, and its marks are the means around their 10% and 90% points. Its count includes its share of the bonds, so a formally empty shell has one too.", "What a shell has below the lowest energy that is counted, as in the 2s bands of N, O and F, is left out, so its count can be short.", "Energies are from the valence-band top, and states are counted down to −12 eV, or −17 for Ba 5p. A shell may have gaps between its marks, so its centre is a mean and needn't be a level. Weight in a distant band can pull a mark far out, and the centre too.", "The shares of the highest filled and the lowest empty state are means over any states that are degenerate with them. Those within 0.3 eV can differ, since a flatter band nearby can outweigh that state.", "The empty d shell of Ba is projected on for the shares, and not for the counts.", "The d shell of Ba is wide enough to take in part of the neighbours' states, so its weight in the filled states can be too high.", "These states are calculated without spin–orbit coupling, which would split Ba 5p.", "The remaining notes are on the crystal's structure and ground state.", "The gap of a halide in r²SCAN is typically 25 to 35% too narrow, by our tests."], "caution": "Some of these results are doubtful; see the notes after them.", "values": {"filled_shells": {"Ba 5p": {"electrons_per_atom": 6.0, "centre_eV": -8.35, "lower_mark_eV": -8.9, "upper_mark_eV": -5.9}, "B 2p": {"electrons_per_atom": 0.8, "centre_eV": -4.08, "lower_mark_eV": -4.3, "upper_mark_eV": -3.2}, "P 3p": {"electrons_per_atom": 0.8, "centre_eV": -5.36, "lower_mark_eV": -5.6, "upper_mark_eV": -4.9}, "F 2p": {"electrons_per_atom": 5.6, "centre_eV": -2.07, "lower_mark_eV": -5.3, "upper_mark_eV": -0.2}}, "shares_within_0.3_eV_of_the_valence_band_top_percent": {"F 2p": 100}, "shares_within_0.3_eV_of_the_conduction_band_bottom_percent": {"Ba 5d": 9, "F 2p": 6, "the rest": 84}, "shares_of_the_highest_filled_state_percent": {"F 2p": 100}, "shares_of_the_lowest_empty_state_percent": {"Ba 5d": 7, "F 2p": 5, "the rest": 88}}, "structure": {"cell": {"a": 10.407, "c": 6.171}, "sites": [["Ba", "1a", 0, 0, 0], ["Ba", "2d", "1/3", "2/3", 0.5], ["B", "3g", 0.2486, 0, 0.5], ["P", "3f", 0.5623, 0, 0], ["F", "3f", 0.4098, 0, 0], ["F", "3f", 0.7174, 0, 0], ["F", "6i", 0.1717, 0, 0.3148], ["F", "6k", 0.1264, 0.39, 0.5], ["F", "12l", 0.1276, 0.6276, 0.1861]], "relaxed_in": "r²SCAN", "starting_structure": "a calculated one from the Materials Project"}, "ground_state": {"method": "r²SCAN", "program": "our DFT code", "energy_above_hull_meV_per_atom": 0, "magnetic_order": "none"}, "notes_on_the_results": {"notes": ["The highest energy at which Ba 5p holds most of the states is −7.48 eV, and the next band begins 1.55 eV above that.", "The rest of the states lies in shells that aren't named, such as most elements' outer s, or in no orbital, as between the atoms. At the conduction-band bottom it is so large that the named shells are a poor description. Most metals' empty p shells aren't projected on, so their neighbours' counts and shares take in part of that weight."]}, "run_times": {"this_property": ["Our DFT code, r²SCAN single point with density of states, 2 runs (39 atoms, 36 k-points, 324-point k-mesh for the density of states): 63 to 68 s each on 16 vCPUs (AMD EPYC).", "Of these, the runs added for the analysis of the shells (methods run: r²SCAN) used 17 vCPU-minutes.", "Of these, the runs added for the analysis of the band edges (methods run: r²SCAN) used 18 vCPU-minutes.", "A calculation may also rest on runs that weren't added for it."]}}